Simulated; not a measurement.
{"formula": "Sc4OsCu2Ga", "space_group": "R-3m", "property": "Mössbauer parameters", "of": {"nucleus": "189Os"}, "method": {"name": "r²SCAN", "program": "dft", "known_error": "These runs use's own PAW data, which differ from the ground state's."}, "notes": ["The parameters are for atoms at rest. Velocities are for the γ ray of 36.2 keV. The coupling is eQVzz, for the ground level's tabulated quadrupole moment Q of +860 mb (Stone, IAEA, INDC(NDS)-0833, 2021).", "The isomer shift is against a source of ¹⁸⁹Ir, from the density at the nucleus by a straight line that is fitted to the measured shifts of 5 sites. So few sites, none of them in an alloy, make the known error itself unsure, and three of them are complex ions, which we calculated in salts of our own choice. We haven't compared this nucleus's calculated couplings with measured ones.", "Spin–orbit coupling is left out, which can move the gradients at and beside Os. In our tests it moved some heavy elements' by next to nothing, and Bi's in Bi₂Se₃ by over half."], "caution": "Some of these results are doubtful; see the notes after them.", "values": {"sites": {"Os": {"isomer_shift_mm_per_s": -1.9, "quadrupole_coupling_mm_per_s": 0.26, "Vzz_1e21_V_per_m2": 0.36, "asymmetry": 0, "Vzz_axis": "along c (towards a neighbouring Sc)"}}}, "structure": {"cell": {"a": 4.596, "c": 22.662}, "sites": [["Sc", "6c", 0, 0, 0.1204], ["Sc", "6c", 0, 0, 0.3712], ["Os", "3a", 0, 0, 0], ["Cu", "6c", 0, 0, 0.2495], ["Ga", "3b", 0, 0, 0.5]], "relaxed_in": "r²SCAN", "starting_structure": "a calculated one from the Alexandria database"}, "ground_state": {"method": "r²SCAN", "program": "dft", "energy_above_hull_meV_per_atom": 0, "magnetic_order": "none"}, "notes_on_the_results": {"notes": ["At Os, a coarser mesh of k-points changes the quadrupole coupling by 0.04 mm/s.", "By Löwdin's projections in the DFT code, Os's d orbitals hold 7.36 electrons, and dxy + dx²−y² − (dxz + dyz)/2 − dz² is +0.06, with z along the axis of Vzz. These counts move charge from anions to cations, so they compare only between sites with like neighbours, and to about 0.03 electron. A positive imbalance makes Vzz more positive, but uneven p orbitals, which aren't counted, often outweigh it."]}, "run_times": {"this_property": ["r²SCAN single point with electric field gradients (8 atoms, 2,916 k-points): 61 s on 4 vCPUs (Intel Xeon).", "r²SCAN single point with electric field gradients on a coarser k-mesh as a check (8 atoms, 1,372 k-points): 52 s on 4 vCPUs (Intel Xeon).", "r²SCAN single point (8 atoms, 864 k-points): 38 s on 4 vCPUs (Intel Xeon).", "Together these used 10 vCPU-minutes."]}}